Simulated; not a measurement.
{"formula": "GdMgB5O10", "space_group": "P2_1/c", "property": "Bader charges", "method": {"name": "r²SCAN, with Bader's analysis of the density", "program": "our DFT code", "known_error": "In our tests on over 100 crystals, our DFT code's and VASP's mean charges of an element differed by 0.01 e in the median, and by about 0.3 e at most, in perchlorates, where our DFT code's match a calculation with all the electrons."}, "notes": ["Sites are numbered by element in the order of the structure's list, and are given only where an element's atoms differ by 0.05 e or more.", "A Bader charge is not an oxidation state: in a salt it's usually smaller, and in an alloy it also counts how the atoms share the space.", "Our own script averages the atoms' charges, and gives any maximum of the density on a bond between two like atoms of a non-metal or metalloid to those atoms.", "The remaining notes are on the crystal's structure and ground state.", "The gap in r²SCAN is typically 20 to 30% too narrow, by our tests.", "r²SCAN can choose the wrong magnetic order, or give one to a crystal that really has none."], "caution": "The crystal's structure or ground state is in some doubt; see the notes after the results.", "values": {"mean_charges_e": {"Gd": 2.28, "Mg": 1.78, "B": 2.43, "O": -1.62}, "charges_of_unlike_sites_e": {"O1": -1.62, "O2": -1.6, "O3": -1.55, "O4": -1.62, "O5": -1.64, "O6": -1.66, "O7": -1.62, "O8": -1.62, "O9": -1.64, "O10": -1.65}, "mean_basin_volumes_Å3": {"Gd": 14.0, "Mg": 5.0, "B": 1.3, "O": 12.8}}, "structure": {"cell": {"a": 8.622, "b": 7.583, "c": 12.383, "beta": 130.95}, "sites": [["Gd", "4e", 0.0514, 0.1885, 0.2373], ["Mg", "4e", 0.4775, 0.5899, 0.8738], ["B", "4e", 0.0912, 0.672, 0.6074], ["B", "4e", 0.1542, 0.5973, 0.9996], ["B", "4e", 0.2745, 0.0312, 0.053], ["B", "4e", 0.3471, 0.5788, 0.2624], ["B", "4e", 0.4799, 0.1886, 0.9129], ["O", "4e", 0.026, 0.7258, 0.9837], ["O", "4e", 0.0881, 0.1045, 0.9149], ["O", "4e", 0.1169, 0.5443, 0.8808], ["O", "4e", 0.2034, 0.7146, 0.2357], ["O", "4e", 0.2346, 0.5269, 0.6473], ["O", "4e", 0.3163, 0.5352, 0.1322], ["O", "4e", 0.3166, 0.0859, 0.8076], ["O", "4e", 0.3238, 0.6283, 0.5085], ["O", "4e", 0.4264, 0.1497, 0.4277], ["O", "4e", 0.4471, 0.1517, 0.1297]], "relaxed_in": "r²SCAN", "starting_structure": "a calculated one from the Materials Project"}, "ground_state": {"method": "r²SCAN", "program": "our DFT code", "energy_above_hull_meV_per_atom": 0, "magnetic_order": "antiferromagnetic", "kind_of_order_is_decided_in_this_method": false}, "notes_on_the_results": {"notes": ["The remaining notes are on the crystal's structure and ground state.", "The magnetic order is undecided, since the lowest states are too close to rank with confidence."]}, "run_times": {"this_property": ["Our DFT code, r²SCAN single point with Bader charges (68 atoms, 75 k-points, spin-polarised): 3.8 min on 16 vCPUs (AMD EPYC)."]}}